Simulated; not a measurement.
{"formula": "KCeP4O12", "space_group": "P2_1/c", "property": "effective masses", "method": {"name": "r²SCAN+U without spin–orbit coupling or phonons, as the bare bands' conductivity masses, averaged over each edge's carriers at 300 K", "program": "The DFT code and BoltzTraP2 26.3.1"}, "notes": ["A carrier's mass is the harmonic mean over directions.", "The distance to the next band is the least at one k-point, among the states within 0.1 eV of the edge.", "A density-of-states mass is that of one band with both spins which would hold as many carriers.", "The moments are held in their order, which a real crystal may have lost at 300 K. Another order, even of nearly the same energy, can halve or double a heavy mass.", "Values are capped at 50 mₑ. A heavier mass is only rough, and the interpolation's noise can make it far too light.", "These masses can depend strongly on the U, and with the same U two codes differed by a quarter in one of our tests. Real carriers in such a crystal may hop as small polarons, which are left out.", "The remaining notes are on the crystal's structure and ground state.", "In our tests on UO₂, CeO₂ and CeF₃, the gap in r²SCAN+U was about 1 to 3 eV too narrow (against the measured gaps in Chen and Kaltsoyannis, J. Phys. Chem. C 126, 11426, 2022; Lukens et al., Chemical Science, 2023; and Itoh et al., Journal of Luminescence, 2009).", "r²SCAN+U can choose the wrong magnetic order, or give one to a crystal that really has none."], "caution": "Some of these results are doubtful; see the notes after them.", "values": {"electron_mass_mₑ": "over 50", "electron_masses_by_direction_mₑ": {"at 21° from the normal to the bc plane": "over 50", "along [10−1]": "over 50", "along b": "over 50"}, "electron_density_of_states_mass_mₑ": 27, "effective_density_of_conduction_states_at_300_K_per_cm3": 3.5e+21, "conduction_bottom_at": "Γ", "distance_to_the_next_conduction_band_of_its_spin_eV": 0.0, "distance_to_the_conduction_bottom_of_the_other_spin_eV": 0.89, "hole_mass_mₑ": "over 50", "hole_masses_by_direction_mₑ": {"along c": "over 50", "normal to the bc plane": "over 50", "along b": "over 50"}, "hole_density_of_states_mass_mₑ": 24, "effective_density_of_valence_states_at_300_K_per_cm3": 2.9e+21, "valence_top_at": "Γ", "distance_to_the_next_valence_band_of_its_spin_eV": 0.0, "distance_to_the_valence_top_of_the_other_spin_eV": 2.8}, "structure": {"cell": {"a": 7.434, "b": 13.29, "c": 12.606, "beta": 126.07}, "sites": [["K", "4e", 0.066, 0.2248, 0.0687], ["Ce", "4e", 0.4679, 0.217, 0.9769], ["P", "4e", 0.012, 0.5978, 0.2458], ["P", "4e", 0.1041, 0.6132, 0.7424], ["P", "4e", 0.3548, 0.6258, 0.1996], ["P", "4e", 0.4549, 0.0889, 0.701], ["O", "4e", 0.0709, 0.5152, 0.8012], ["O", "4e", 0.1045, 0.1398, 0.8874], ["O", "4e", 0.108, 0.6203, 0.1629], ["O", "4e", 0.1906, 0.6026, 0.39], ["O", "4e", 0.1896, 0.1617, 0.3075], ["O", "4e", 0.2039, 0.6899, 0.8485], ["O", "4e", 0.2783, 0.579, 0.7131], ["O", "4e", 0.3448, 0.7073, 0.1153], ["O", "4e", 0.3713, 0.156, 0.5863], ["O", "4e", 0.3755, 0.5225, 0.1429], ["O", "4e", 0.3915, 0.1116, 0.7908], ["O", "4e", 0.4761, 0.1319, 0.1558]], "relaxed_in": "r²SCAN+U (U = 1 eV on Ce)", "starting_structure": "a calculated one from the Materials Project"}, "ground_state": {"method": "r²SCAN+U", "program": "dft", "energy_above_hull_meV_per_atom": 0, "magnetic_order": "ferromagnetic", "kind_of_order_is_decided_in_this_method": false}, "notes_on_the_results": {"notes": ["Electrons, whose edge lies at Γ: 110 mₑ at 21° from the normal to the bc plane, 460 along [10−1] and 1900 along b, with a harmonic mean of 250. Their density-of-states mass, that of one band with both spins which would hold as many carriers as all their valleys do, is 26.7 mₑ. Two bands of one spin meet at the edge, to within 5 meV. The other spin's edge lies about 0.89 eV higher.", "Holes, whose edge lies at Γ: 290 mₑ along c, 2700 normal to the bc plane and 3200 along b, with a harmonic mean of 720. Their density-of-states mass, that of one band with both spins which would hold as many carriers as all their valleys do, is 23.7 mₑ. Two bands of one spin meet at the edge, to within 5 meV. The other spin's edge lies about 2.80 eV lower.", "The gap of these bands, 2.03 eV, is well under HSE06's, 4.81, so their edges may be other states than the real ones, or have other shapes.", "The conduction band may be cerium's 4f, which r²SCAN misplaces.", "The interpolation failed our checks on a uniform k-mesh of 48 points, so these masses are from one of 384, with any finer points near the band edges.", "A check of the slopes at some points suggests that the interpolation makes the holes about 9% too heavy.", "The remaining notes are on the crystal's structure and ground state.", "The magnetic order is undecided, since the lowest states are too close to rank with confidence."], "on_the_method": {"known_error": "We have no test on magnets or on bands as narrow as its electrons' and holes', whose masses depend strongly on the functional and the U, and whose real carriers often hop as small polarons."}}, "run_times": {"this_property": ["r²SCAN+U single point with band energies, 15 runs (72 atoms, 40 k-points, spin-polarised): from 5.3 min (bands at 2 k-points) to 26 min (bands at 320 k-points) on 16 vCPUs (AMD EPYC), summing to 3.5 h.", "BoltzTraP2, band interpolation and Boltzmann transport, 3 runs (72 atoms, 16 bands): from 3 s (21 irreducible k-points) to 3 s (258 irreducible k-points) on 4 vCPUs (AMD EPYC), summing to 9 s.", "Together these used 56 vCPU-hours."]}}